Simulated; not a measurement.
{"formula": "HfZrO4", "space_group": "I4_1/a", "property": "quasiparticle band gap", "method": {"name": "G₀W₀ from r²SCAN, without phonons or spin–orbit coupling, but for the values that name the coupling", "program": "dft", "known_error": "In our tests on 47 oxides of early transition metals, G₀W₀ from r²SCAN was nearly always too wide: by 0.3 eV on average against ten band gaps, and by 1.2 against 37 edges of absorption. With Ti, V or Cr that is probably partly because our basis is incomplete."}, "notes": ["For the gap with spin–orbit coupling, each band edge is moved as the coupling moves it in r²SCAN.", "Excitons absorb light below this gap: by some tens of meV in a covalent semiconductor, by up to several tenths of an eV in an oxide, and by 1 to 4 eV where molecular ions or separate groups, such as NO₂⁻ or VO₄³⁻, hold them.", "The DFT code gives the quasiparticle levels, and our own scripts extrapolate them in plane waves and k-points and interpolate them onto a denser mesh of k-points.", "Coordinates of k are in the reciprocal axes of the conventional cell."], "caution": "Some of these results are doubtful; see the notes after them.", "structure": {"origin_choice": 2, "cell": {"a": 5.076, "c": 10.43}, "sites": [["Hf", "4a", 0, 0.25, 0.125], ["Zr", "4b", 0, 0.25, 0.625], ["O", "16f", 0.2486, -0.0012, 0.7768]], "relaxed_in": "r²SCAN", "starting_structure": "a calculated one from the Materials Project"}, "values": {"band_gap_eV": 6.43, "gap_type": "indirect, but nearly direct", "valence_top_at": "zone-boundary point k = (0, 0, 1)", "conduction_bottom_at": "Γ", "least_direct_gap_eV": 6.47, "least_direct_gap_at": "Γ", "numerical_error_eV": 0.09, "quasiparticle_weight_at_valence_top": 0.78, "quasiparticle_weight_at_conduction_bottom": 0.82, "gap_between_the_same_states_in_r²SCAN_eV": 4.88, "gap_between_the_same_states_with_bare_exchange_eV": 15.6, "band_gap_with_spin_orbit_eV": 6.43, "least_direct_gap_with_spin_orbit_eV": 6.47}, "ground_state": {"method": "r²SCAN", "program": "dft", "energy_above_hull_meV_per_atom": 38, "band_gap_eV": 4.87, "band_gap_with_spin_orbit_eV": 4.87, "magnetic_order": "none"}, "notes_on_the_results": {"notes": ["Other k-points, in another valley or along a flat band, lie so near an edge in energy that whether the gap is direct is too close to tell. Taken at face value, the valence band is 0.02 eV lower at a point near k = (0.44, 0, 0) than at the zone-boundary point k = (0, 0, 1).", "On 32 k-points, with the screening and the empty bands cut off at 100 eV, G₀W₀'s gap is an unconverged 6.03 eV. Extrapolating the mesh, from 16 and 32 points, changes that by −0.01 eV. Extrapolating the basis, by runs with harder PAW files and cutoffs of up to 260 eV on a coarser mesh, and by a remainder that is fitted to higher cutoffs in small cells, changes it by +0.40 eV. The numerical error is about ±0.09 eV, mostly from the basis.", "Spin–orbit coupling changes r²SCAN's gap by under 0.02 eV."]}, "run_times": {"this_property": ["G₀W₀@r²SCAN quasiparticle energies with their ground state, 5 runs (12 atoms): from 9 s (16 k-points, 367 bands, 100 eV screening cutoff) to 39 s (16 k-points, 709 bands, 165 eV screening cutoff) on 4 vCPUs (AMD EPYC), summing to 1.9 min.", "G₀W₀@r²SCAN quasiparticle energies with their ground state (12 atoms, 16 k-points, 1,341 bands, 260 eV screening cutoff): 64 s on 16 vCPUs (AMD EPYC).", "r²SCAN single point with band energies, 2 runs (12 atoms, 75 k-points): 3 s (bands at 1 k-point) and 4 s (bands at 5 k-points) on 4 vCPUs (AMD EPYC).", "r²SCAN+SOC single point with band energies (12 atoms, 75 k-points, with a search for the band edges over many further k-points): 12 s on 16 vCPUs (AMD EPYC).", "Together these used 28 vCPU-minutes."]}}